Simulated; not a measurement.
{"formula": "Mg2NiSn2", "space_group": "I4_1/amd", "property": "Mössbauer parameters", "of": {"nucleus": "119Sn"}, "method": {"name": "r²SCAN", "program": "dft", "known_error": "In our tests its isomer shifts missed 27 measured ones by 0.12 mm/s on average, and its splittings were typically a quarter off, and too large for tin(II)."}, "notes": ["The parameters are for atoms at rest. Velocities are for the γ ray of 23.87 keV. The splitting has the sign of eQVzz, for the excited level's tabulated quadrupole moment Q of −132 mb (Stone, IAEA, INDC(NDS)-0833, 2021).", "The isomer shift is against CaSnO₃ or SnO₂, from the density at the nucleus by a straight line that is fitted to the measured shifts of 27 sites. How well it ranks similar crystals hasn't been tested.", "Spin–orbit coupling is left out, which can move the gradients at and beside Sn. In our tests it moved some heavy elements' by next to nothing, and Bi's in Bi₂Se₃ by over half.", "The remaining notes are on the crystal's structure and ground state.", "r²SCAN puts grey tin, the reference for Sn, about 0.1 eV per atom too far below white tin, the metal (against the real difference in Mehl et al., arXiv:2010.07168). So a metal's formation energy can be about 0.1 eV too high for each Sn atom, as our fit to measured intermetallics also finds, with a wide scatter. That changes its energy above the hull only where elemental Sn is a competing phase."], "values": {"sites": {"Sn": {"isomer_shift_mm_per_s": 2.13, "quadrupole_splitting_mm_per_s": 1.49, "Vzz_1e21_V_per_m2": -17.9, "asymmetry": 0.13, "Vzz_axis": "at right angles to c"}}}, "structure": {"origin_choice": 2, "cell": {"a": 4.309, "c": 22.579}, "sites": [["Mg", "8e", 0, 0.25, 0.1995], ["Ni", "4a", 0, 0.75, 0.125], ["Sn", "8e", 0, 0.25, 0.0662]], "relaxed_in": "r²SCAN", "starting_structure": "a calculated one from the Alexandria database"}, "ground_state": {"method": "r²SCAN", "program": "dft", "energy_above_hull_meV_per_atom": 81, "magnetic_order": "none"}, "notes_on_the_results": {"notes": ["By Löwdin's projections, Sn's valence shell holds 1.72 s and 3.35 p electrons, of which the p orbital along the axis of Vzz holds 1.20 electrons, and the two across it 1.08 each on average. These counts move charge from anions to cations, so they compare only between sites with like neighbours, and to about 0.03 electron. In our tests an imbalance of under 0.2 electron followed the gradient poorly. In a few test crystals an s electron was worth about +3.6 mm/s of shift, and a p electron −0.4."]}, "run_times": {"this_property": ["r²SCAN single point with electric field gradients, 2 runs (10 atoms): 13 s (1,125 k-points) and 20 s (2,048 k-points) on 16 vCPUs (Intel Xeon).", "r²SCAN single point (10 atoms, 512 k-points): 21 s on 4 vCPUs (AMD EPYC).", "Together these used 10 vCPU-minutes."]}}